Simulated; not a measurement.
{"formula": "YMnRhGe2", "space_group": "I-4m2", "property": "electric field gradients and quadrupole couplings", "method": {"name": "r²SCAN", "program": "dft", "known_error": "In our tests on 74 crystals, none a known magnet or with a U, 83 quadrupole couplings lay typically 10% from the measured ones, but small ones can be far off, and in four salts with nearly degenerate d orbitals Fe's Mössbauer splittings were mostly 1.6 to 3 times too large."}, "notes": ["The gradients are for atoms at rest. Vzz is the tensor's principal value of largest size. A coupling is the size of eQVzz/h, for the isotope's tabulated quadrupole moment Q (Stone, IAEA, INDC(NDS)-0833, 2021).", "The gradients are those of the magnetic state, whose order, uneven filling of the orbitals or slight distortion can give a site a gradient or an asymmetry that the structure's symmetry forbids. Where it makes a site's atoms differ, the largest is given. An NQR line leaves out the hyperfine field of that order, which would split it.", "The remaining notes are on the crystal's structure and ground state.", "r²SCAN can give a metal moments that are too large, or that the real one lacks, and can choose the wrong order."], "caution": "Some of these results are doubtful; see the notes after them.", "structure": {"cell": {"a": 4.027, "c": 10.811}, "sites": [["Y", "2a", 0, 0, 0], ["Mn", "2c", 0, 0.5, 0.25], ["Rh", "2d", 0, 0.5, 0.75], ["Ge", "4e", 0, 0, 0.3854]], "relaxed_in": "r²SCAN", "starting_structure": "a calculated one from the Alexandria database"}, "values": {"sites": {"Y": {"Vzz_1e21_V_per_m2": -1.44, "asymmetry": 0.42}, "Mn": {"Vzz_1e21_V_per_m2": -0.86, "asymmetry": 0.87, "Vzz_axis": "at right angles to c", "isotope": "55Mn", "quadrupole_coupling_size_MHz": 6.89, "highest_NQR_line_MHz": 1.86}, "Rh": {"Vzz_1e21_V_per_m2": 2.02, "asymmetry": 0.22}, "Ge": {"Vzz_1e21_V_per_m2": 5.55, "asymmetry": 0.9, "isotope": "73Ge", "quadrupole_coupling_size_MHz": 26.3, "highest_NQR_line_MHz": 4.08}}}, "ground_state": {"method": "r²SCAN", "program": "dft", "energy_above_hull_meV_per_atom": 0, "magnetic_order": "antiferromagnetic"}, "notes_on_the_results": {"notes": ["By Löwdin's projections, Mn's d orbitals hold 5.60 electrons, and dxy + dx²−y² − (dxz + dyz)/2 − dz² is 0.00, with z along the axis of Vzz. These counts move charge from anions to cations, so they compare only between sites with like neighbours, and to about 0.03 electron. A positive imbalance makes Vzz more positive, but uneven p orbitals, which aren't counted, often outweigh it.", "At Y, Rh and Ge, a coarser mesh of k-points may change the gradient by up to a quarter, or by 0.04 × 10²¹ V/m² where it is small.", "Where the asymmetry is near 1, Vzz's sign and axis say little.", "The remaining notes are on the crystal's structure and ground state.", "In its magnetic order, a distortion shifts atoms by up to 0.01 Å, which is averaged out in the structure that is given."]}, "run_times": {"this_property": ["r²SCAN single point with electric field gradients, 2 runs (10 atoms, spin-polarised): 81 s (1,152 k-points) and 2.1 min (2,160 k-points) on 16 vCPUs (AMD EPYC).", "r²SCAN single point (10 atoms, 540 k-points, spin-polarised): 27 s on 16 vCPUs (AMD EPYC).", "Together these used 63 vCPU-minutes."]}}